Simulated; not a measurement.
{"formula": "LiNdTi2O6", "space_group": "Pmc2_1", "property": "relaxed structure and formation energy", "method": {"name": "r²SCAN", "program": "our DFT code", "known_error": "On compounds of trivalent lanthanides with 4f in the core in our tests, it missed measured volumes by 1.5% and five formation enthalpies by 0.1 eV per atom on average. Its competing phases and elements may have used one too. Put on one zero, their energies agreed within 0.13 meV per atom in nine of ten, but about one magnetic run in fifty ended in another state."}, "notes": ["A learned potential took the relaxation's first steps, and DFT finished it. No distortion of lower symmetry was looked for, except any that an order of spins or orbitals brings, so the crystal may be unstable against one.", "The hull is built from a list of measured and predicted phases of these elements, in the same method. Most of those were relaxed by a learned potential and then loosely by DFT, which in a few left the potential's cell as it was.", "A label such as O1 counts that element's sites, in the structure's order.", "The formation energy is relative to bcc Li, double hcp Nd, ω-Ti (lower in r²SCAN than its usual form) and O₂ molecules.", "Nd is calculated as trivalent, with its 4f electrons held in the core, so their moment and levels are left out. Its PAW file is pslibrary's, regenerated with an added f projector that was set by agreement with VASP.", "Holding 4f in the core leaves false steps in formation energy from one lanthanide to the next. In our tests against measurement, and relative to La₂O₃, the sesquioxides in plain r²SCAN are bound too weakly by 0.4 eV for each Pr, 0.25 for Nd and 0.1 for Sm, and too strongly by up to 0.1 for Tb to Er and 0.2 for Tm. Gd's and Lu's, with 4f in the valence, are 0.15 and 0.2 too weak on that scale. The steps are smaller in alloys. The energy above the hull mostly cancels these steps. A frozen 4f shell overstates the lanthanides' contraction. In our r²SCAN tests against measured cells, insulators' volumes were typically 2% too large with Pr or Nd and 1 to 2% too small with Dy to Tm, against 0.5% too large with Y, La or Lu.", "The gap in r²SCAN is usually too narrow, but the 4f levels that are left out, above all Pr's and Tb's, can really lie inside a wide gap, and make the real one narrower still."], "structure": {"cell": {"a": 7.62, "b": 5.329, "c": 5.54}, "sites": [["Li", "2a", 0, 0.2106, 0], ["Nd", "2b", 0.5, 0.2354, 0.0782], ["Ti", "4c", 0.2332, 0.2619, 0.6006], ["O", "2a", 0, 0.1521, 0.6319], ["O", "2b", 0.5, 0.3257, 0.647], ["O", "4c", 0.2135, 0.4439, 0.9342], ["O", "4c", 0.2976, 0.0398, 0.3548]], "relaxed_in": "r²SCAN", "before_relaxation": {"source": "a calculated one from the Materials Project", "space_group": "Pmc2_1", "cell": {"a": 7.661, "b": 5.377, "c": 5.623}, "sites": [["Li", "2a", 0, 0.2157, 0], ["Nd", "2b", 0.5, 0.2356, 0.072], ["Ti", "4c", 0.2339, 0.2618, 0.5962], ["O", "2a", 0, 0.1499, 0.629], ["O", "2b", 0.5, 0.3286, 0.6481], ["O", "4c", 0.2129, 0.4442, 0.9335], ["O", "4c", 0.2998, 0.0417, 0.3527]]}}, "values": {"formation_energy_eV_per_atom": -3.328, "energy_above_hull_meV_per_atom": 13, "band_gap_eV": 3.53, "gap_is_direct": false, "least_direct_gap_eV": 3.6, "density_g_per_cm3": 5.06, "volume_Å3_per_atom": 11.25, "magnetic_order_without_4f_moments": "none", "dimensions_of_bonding": 3, "is_polar": true, "nearest_neighbours_Å": {"Ti–O": 1.82, "Li–O": 2.06, "Nd–O": 2.37}, "neighbours": {"Li": "6 O (4 at 2.06 to 2.08 and 2 at 2.75 Å) [2 more O at 3.14 Å]", "Nd": "8 O at 2.37 to 2.58 Å [1 more O at 3.01 Å]", "Ti": "6 O at 1.82 to 2.19 Å [TiO₆ octahedron, uneven bonds, angles 78 to 104°]", "O1": "2 Ti at 1.88 Å and 2 Li at 2.06 and 2.07 Å", "O2": "2 Ti at 2.08 Å (156° apart) and 2 Nd at 2.37 and 2.44 Å", "O3": "2 Ti at 1.82 and 2.09 Å, 1 Li at 2.08 Å and 1 Nd at 2.58 Å", "O4": "2 Ti at 1.87 and 2.19 Å, 2 Nd at 2.41 and 2.46 Å and 1 Li at 2.75 Å"}, "shortest_distances_of_other_pairs_Å": {"Li–Ti": 2.85, "Nd–Ti": 3.34, "Ti–Ti": 3.55, "Li–Li": 3.57, "Nd–Nd": 3.74, "Li–Nd": 3.84}, "lowest_mixture_of_other_formulas": [{"formula": "Nd2Ti4O11", "space_group": "C2/c", "share_of_atoms": 0.425, "formation_energy_eV_per_atom": -3.508, "structure_is_from": "the Materials Project"}, {"formula": "Li2TiO3", "space_group": "C2/c", "share_of_atoms": 0.3, "formation_energy_eV_per_atom": -2.871, "structure_is_from": "the Materials Project"}, {"formula": "Nd2Ti2O7", "space_group": "P2_1", "share_of_atoms": 0.275, "formation_energy_eV_per_atom": -3.596, "structure_is_from": "the Materials Project"}], "energy_above_that_mixture_meV_per_atom": 13}, "notes_on_the_results": {"notes": ["Through its 6 O, Li shares faces with 2 Ti, edges with 2 Nd and 2 Ti, and corners with 2 Li (Li–O–Li 119°), 2 Nd and 2 Ti. Through its 8 O, Nd shares faces with 2 Ti, edges with 2 Li, 2 Nd and 4 Ti, and corners with 2 Li, 2 Nd and 2 Ti. Through its 6 O, Ti shares faces with 1 Li and 1 Nd, edges with 1 Li and 2 Nd, and corners with 1 Li, 1 Nd and 6 Ti (Ti–O–Ti 142 to 156°).", "No other structure of this formula was found to lie lower.", "The relaxed crystal is itself among the listed phases, one from the Materials Project, and the Materials Project or the COD lists a sample in its space group.", "No moments survive from a start with parallel spins.", "The band gap is indirect, from the zone-boundary point k = (0.5, 0.5, 0) to a point near k = (0.25, 0, 0). The least direct gap lies at a point near k = (0, 0.14, 0.14). Here k is in the reciprocal axes of the conventional cell."]}, "run_times": {"relaxation_and_ground_state": ["The learned potential PET-OMat, first guess at the structure, which DFT may not use (20 atoms): 10 s on 4 vCPUs (Intel Xeon).", "Our DFT code, r²SCAN single point, 2 runs (20 atoms): 19 s (36 k-points, spin-polarised) and 29 s (200 k-points) on 4 vCPUs (AMD EPYC).", "Our DFT code, r²SCAN relaxation (20 atoms, 36 k-points, 6 steps): 18 s on 4 vCPUs (AMD EPYC).", "Our DFT code, r²SCAN single point with band energies (20 atoms, 36 k-points, bands at 73 k-points): 17 s on 16 vCPUs (AMD EPYC).", "Our DFT code, r²SCAN single point with band energies, 2 runs (20 atoms, 36 k-points): 29 s (bands at 10 k-points) and 36 s (bands at 30 k-points) on 4 vCPUs (Intel Xeon).", "Together these used 14 vCPU-minutes."]}}